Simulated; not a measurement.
{"material": "P4/mbm Nb₃Si₂(100) on Pnnm NiSb₂(010)", "family": "joints between two conductors", "design": {"substrate": "NiSb2", "film": "Nb3Si2", "fit": 1}, "method": "One abrupt interface between two stoichiometric slabs in vacuum, at 0 K, with the film strained to the substrate. Indices are on the axes of each space group's standard setting. Each crystal was relaxed beforehand in r²SCAN+rVV10 in VASP. The learned potential PET-MAD ranked its faces and endings, and with D3 chose the arrangement, and but for magnetic metals and some other magnets set the film's thinning and inner displacements and each slab's far face, which DFT holds as they are. r²SCAN+rVV10 in our DFT code (PAW, 480 eV, dipole correction) relaxed up to 6 Å on each side of the interface, and the same atoms of each slab alone, for up to three pairs of endings. The values are those of the pair with the highest work of separation less the cost of its two cuts, which is the potential's less what the bare slabs gain in DFT.", "check_against_measurements": {"summary": "The works were compared with published values for 30 pairs. The 6 pairs of solid elements, whose values rest on estimated surface energies, were 0.27 J/m² off (root mean square), but the 24 of a metal on a carbide, nitride or boride, mostly measured as liquid drops and then raised by 28% (the median by which the solid metals' calculated surface energies exceed their liquids' measured surface tensions), were 1.3 J/m² too high on average, and their differences hardly beat predicting none (1.15 against 1.26 J/m²). The work functions of 41 faces, nearly all of elements, were 0.31 eV off, and 0.11 eV too low on average. Works between other compounds, and the distance, are unchecked. About a fifth of the library was added after this comparison: most of its magnets, ordered alloys and semimetals, every crystal of over 24 atoms, and those with Pr, Nd or a noble gas.", "properties": {"work of separation": {"bar": "missed, with an error in a change of 1.18 J/m², against a bar of 0.45 and 1.44 for predicting no change", "least_change_taken_as_resolved": "1.45 J/m²"}, "contact potential": {"bar": "missed, with an error in a change of 0.41 eV, against a bar of 0.30 and 0.82 for predicting no change", "least_change_taken_as_resolved": "0.45 eV"}}}, "warnings": ["Nothing tests how far the two crystals would react in time, or whether this interface could be grown. Other faces, endings or oxygen contents can give very different values."], "substrate": {"formula": "NiSb2", "space_group": "Pnnm", "lattice_lengths_A": [5.172, 6.294, 3.848], "face": "(010)", "cells_in_the_ending": 1, "outer_planes_before_relaxing": "Sb, Ni at 0.9 Å, Sb at 1.8 Å", "on_the_relaxed_bare_face": "each element's outermost atom lies at a depth of 0.0 Å for Sb and 1.1 Å for Ni", "bare_work_function_eV": 4.71}, "film": {"formula": "Nb3Si2", "space_group": "P4/mbm", "lattice_lengths_A": [6.72, 6.72, 3.497], "face": "(100)", "cells_in_the_ending": 1, "outer_planes_before_relaxing": "Nb, NbSi at 1.0 Å, NbSi at 2.4 Å", "on_the_relaxed_bare_face": "each element's outermost atom lies at a depth of 0.0 Å for Nb and 0.5 Å for Si", "note": "The lattice lengths are the unstrained crystal's, and the bare levels the strained film's.", "bare_work_function_eV": 3.43}, "fit": "5 cells of Nb₃Si₂(100) on 6 of NiSb₂(010), with [01-1] along [001], in 119.4 Å² and 172 atoms; the film is strained by +2.6% and −1.0% in the plane and −0.5% along its normal", "values": {"work_of_separation_J_per_m2": 2.45, "shortest_distance_across_A": 2.58, "contact_potential_eV": -1.28}, "standard_errors": {}, "definitions": {"work_of_separation_J_per_m2": "The energy to part the interface into two relaxed slabs, with the film still strained.", "shortest_distance_across_A": "The shortest distance between an atom of the substrate and one of the film.", "contact_potential_eV": "The film's work function less the substrate's, on the bare faces that join."}, "search": ["the learned potential PET-MAD, with D3's dispersion, relaxed 48 placings of 3 pairs of endings, and has a work of separation of 2.51 J/m² for this one", "NiSb₂ ends, before relaxing and in one cell of its face, in Sb, Ni at 0.9 Å, Sb at 1.8 Å", "Nb₃Si₂ ends, before relaxing and in one cell of its face, in Nb, NbSi at 1.0 Å, NbSi at 2.4 Å"], "other_endings": ["in the same DFT with Nb₃Si₂ ending in NbSi, Nb at 1.2 Å, NbSi at 2.2 Å, which ranks 0.46 J/m² behind: contact potential −0.32 eV and work of separation 2.19 J/m², with a bare work function of 4.39 eV for Nb₃Si₂ and Si–Ni nearest across (its joined cell's furthest atom, of Sb, moved 0.72 Å)", "in the same DFT with Nb₃Si₂ ending in NbSi, NbSi at 1.5 Å, Nb at 2.5 Å, which ranks 0.73 J/m² behind: contact potential −0.29 eV and work of separation 1.72 J/m², with a bare work function of 4.42 eV for Nb₃Si₂ and Si–Ni nearest across (its joined cell's furthest atom, of Ni, moved 1.08 Å)"], "bonding": "shortest distance across 2.58 Å (Si–Sb, the film's atom first); contacts within 1.17 times their covalent radii and 0.7 Å of both atoms' shortest: Si–Sb 2.5 per nm² at 2.58–2.80 Å, Nb–Sb 15.9 per nm² at 2.63–3.32 Å, Nb–Ni 5.9 per nm² at 2.65–3.37 Å", "structure": {"cell_A": [[7.696, 0.0, 0.0], [0.0, 15.516, 0.0], [0.0, 0.0, 38.4]], "symbols": "Sb Ni Sb Sb Ni Sb Sb Ni Sb Sb Ni Sb Sb Ni Sb Sb Ni Sb Sb Ni Sb Sb Ni Sb Sb Ni Sb Sb Ni Sb Sb Ni Sb Sb Ni Sb Sb Ni Sb Sb Ni Sb Sb Ni Sb Sb Ni Sb Sb Ni Sb Sb Ni Sb Sb Ni Sb Sb Ni Sb Sb Ni Sb Sb Ni Sb Sb Ni Sb Sb Ni Sb Si Nb Nb Si Nb Si Nb Nb Si Nb Si Nb Nb Si Nb Si Nb Nb Si Nb Si Nb Nb Si Nb Si Nb Nb Si Nb Si Nb Nb Si Nb Si Nb Nb Si Nb Si Nb Nb Si Nb Si Nb Nb Si Nb Si Nb Nb Si Nb Si Nb Nb Si Nb Si Nb Nb Si Nb Si Nb Nb Si Nb Si Nb Nb Si Nb Si Nb Nb Si Nb Si Nb Nb Si Nb Si Nb Nb Si Nb Si Nb Nb Si Nb Si Nb Nb Si Nb", "substrate_atoms": 72, "positions_from_the_learned_potential_A": [[7.69, 3.72, 6.67], [1.92, 2.54, 7.77], [7.7, 0.97, 8.3], [1.92, 3.74, 9.89], [7.7, 0.01, 10.74], [1.92, 1.45, 11.61], [7.67, 4.04, 13.0], [1.88, 2.6, 13.94], [7.66, 1.15, 14.81], [1.81, 3.79, 16.23], [7.67, 15.5, 17.13], [2.0, 1.28, 17.99], [7.69, 8.89, 6.67], [1.92, 7.71, 7.77], [7.7, 6.14, 8.3], [1.92, 8.91, 9.89], [7.7, 5.18, 10.74], [1.92, 6.62, 11.61], [0.02, 9.14, 12.95], [1.95, 7.74, 13.9], [0.01, 6.32, 14.78], [2.15, 8.81, 16.2], [7.52, 5.27, 17.07], [1.72, 6.39, 18.31], [7.69, 14.06, 6.67], [1.92, 12.88, 7.77], [7.7, 11.31, 8.3], [1.92, 14.09, 9.89], [7.7, 10.35, 10.74], [1.92, 11.79, 11.61], [0.02, 14.42, 13.0], [1.95, 12.93, 13.86], [0.05, 11.45, 14.63], [1.88, 14.08, 16.13], [0.23, 10.25, 16.85], [2.12, 11.66, 17.57], [3.85, 3.72, 6.67], [5.77, 2.54, 7.77], [3.85, 0.97, 8.3], [5.77, 3.74, 9.89], [3.85, 0.01, 10.74], [5.77, 1.45, 11.61], [3.81, 4.03, 13.0], [5.74, 2.6, 13.89], [3.81, 1.11, 14.7], [5.65, 3.9, 16.11], [3.82, 15.4, 16.98], [5.53, 1.48, 17.58], [3.85, 8.89, 6.67], [5.77, 7.71, 7.77], [3.85, 6.14, 8.3], [5.77, 8.91, 9.89], [3.85, 5.18, 10.74], [5.77, 6.62, 11.61], [3.86, 9.17, 12.97], [5.78, 7.72, 13.86], [3.84, 6.28, 14.78], [5.97, 8.91, 16.05], [3.69, 5.22, 17.11], [5.45, 6.8, 17.97], [3.85, 14.06, 6.67], [5.77, 12.88, 7.77], [3.85, 11.31, 8.3], [5.77, 14.09, 9.89], [3.85, 10.35, 10.74], [5.77, 11.79, 11.61], [3.86, 14.36, 12.97], [5.81, 12.95, 13.89], [3.9, 11.46, 14.67], [5.8, 14.08, 16.18], [4.1, 10.32, 16.87], [6.17, 11.69, 17.79], [6.59, 9.81, 31.73], [1.3, 10.53, 31.16], [6.15, 11.97, 30.32], [2.0, 8.24, 30.13], [7.38, 9.41, 29.19], [5.06, 10.57, 28.38], [2.5, 9.93, 28.0], [7.08, 11.49, 27.01], [0.46, 9.03, 26.72], [4.3, 10.96, 25.87], [6.6, 9.79, 25.02], [1.49, 10.43, 24.7], [6.11, 11.98, 23.71], [2.0, 8.21, 23.33], [7.42, 9.39, 22.52], [5.12, 10.54, 21.74], [2.46, 9.98, 21.42], [7.15, 11.46, 20.49], [0.5, 9.09, 19.85], [4.17, 10.98, 19.43], [0.43, 12.91, 31.73], [2.84, 13.64, 31.16], [7.69, 15.07, 30.32], [3.54, 11.35, 30.13], [1.22, 12.51, 29.19], [6.6, 13.68, 28.38], [4.04, 13.03, 28.0], [0.93, 14.6, 27.01], [2.0, 12.13, 26.72], [5.84, 14.06, 25.87], [0.44, 12.89, 25.02], [3.03, 13.54, 24.7], [7.63, 15.07, 23.74], [3.53, 11.36, 23.39], [1.2, 12.53, 22.57], [6.59, 13.67, 21.64], [4.02, 13.05, 21.42], [0.94, 14.63, 20.48], [1.96, 12.25, 20.07], [5.88, 14.25, 19.13], [1.97, 0.5, 31.73], [4.38, 1.22, 31.16], [1.53, 2.66, 30.32], [5.08, 14.45, 30.13], [2.76, 0.1, 29.19], [0.45, 1.26, 28.38], [5.58, 0.62, 28.0], [2.47, 2.18, 27.01], [3.54, 15.23, 26.72], [7.38, 1.65, 25.87], [1.98, 0.48, 25.02], [4.57, 1.12, 24.7], [1.47, 2.7, 23.74], [5.07, 14.44, 23.39], [2.77, 0.05, 22.55], [0.46, 1.21, 21.83], [5.51, 0.63, 21.44], [2.57, 2.07, 20.66], [3.55, 15.16, 19.85], [7.36, 1.53, 19.45], [3.51, 3.6, 31.73], [5.92, 4.33, 31.16], [3.07, 5.77, 30.32], [6.62, 2.04, 30.13], [4.3, 3.21, 29.19], [1.99, 4.37, 28.38], [7.12, 3.73, 28.0], [4.0, 5.29, 27.01], [5.08, 2.82, 26.72], [1.22, 4.75, 25.87], [3.52, 3.58, 25.02], [6.11, 4.23, 24.7], [3.05, 5.78, 23.67], [6.58, 2.03, 23.42], [4.31, 3.23, 22.55], [2.0, 4.36, 21.63], [7.07, 3.68, 21.44], [4.05, 5.23, 20.32], [5.04, 2.83, 19.96], [1.04, 3.92, 19.08], [5.05, 6.7, 31.73], [7.46, 7.43, 31.16], [4.61, 8.87, 30.32], [0.46, 5.14, 30.13], [5.84, 6.31, 29.19], [3.53, 7.47, 28.38], [0.96, 6.83, 28.0], [5.54, 8.39, 27.01], [6.61, 5.92, 26.72], [2.76, 7.86, 25.87], [5.06, 6.68, 25.02], [7.65, 7.33, 24.7], [4.56, 8.87, 23.69], [0.46, 5.17, 23.34], [5.84, 6.29, 22.46], [3.56, 7.47, 21.57], [0.99, 6.83, 21.27], [5.71, 8.34, 20.46], [6.71, 5.7, 19.93], [3.17, 8.5, 18.98]], "relaxed_positions_A": [[7.69, 3.72, 6.67], [1.92, 2.54, 7.77], [7.7, 0.97, 8.3], [1.92, 3.74, 9.89], [7.7, 0.01, 10.74], [1.92, 1.45, 11.61], [7.68, 4.09, 13.02], [1.89, 2.62, 13.91], [7.66, 1.17, 14.78], [1.82, 3.81, 16.23], [7.67, 15.56, 17.07], [2.01, 1.29, 18.02], [7.69, 8.89, 6.67], [1.92, 7.71, 7.77], [7.7, 6.14, 8.3], [1.92, 8.91, 9.89], [7.7, 5.18, 10.74], [1.92, 6.62, 11.61], [0.04, 9.16, 12.96], [1.97, 7.75, 13.89], [0.02, 6.35, 14.8], [2.14, 8.82, 16.21], [7.53, 5.28, 17.11], [1.77, 6.38, 18.32], [7.69, 14.06, 6.67], [1.92, 12.88, 7.77], [7.7, 11.31, 8.3], [1.92, 14.09, 9.89], [7.7, 10.35, 10.74], [1.92, 11.79, 11.61], [0.01, 14.43, 13.0], [1.94, 12.96, 13.84], [0.04, 11.48, 14.62], [1.87, 14.1, 16.12], [0.23, 10.29, 16.81], [2.1, 11.68, 17.6], [3.85, 3.72, 6.67], [5.77, 2.54, 7.77], [3.85, 0.97, 8.3], [5.77, 3.74, 9.89], [3.85, 0.01, 10.74], [5.77, 1.45, 11.61], [3.82, 4.06, 13.0], [5.76, 2.63, 13.86], [3.82, 1.15, 14.67], [5.67, 3.92, 16.1], [3.8, 15.45, 16.91], [5.53, 1.46, 17.59], [3.85, 8.89, 6.67], [5.77, 7.71, 7.77], [3.85, 6.14, 8.3], [5.77, 8.91, 9.89], [3.85, 5.18, 10.74], [5.77, 6.62, 11.61], [3.86, 9.2, 12.98], [5.79, 7.75, 13.84], [3.87, 6.31, 14.78], [5.97, 8.94, 16.02], [3.71, 5.24, 17.08], [5.43, 6.83, 18.01], [3.85, 14.06, 6.67], [5.77, 12.88, 7.77], [3.85, 11.31, 8.3], [5.77, 14.09, 9.89], [3.85, 10.35, 10.74], [5.77, 11.79, 11.61], [3.86, 14.39, 12.97], [5.8, 12.96, 13.87], [3.88, 11.48, 14.69], [5.8, 14.09, 16.18], [4.09, 10.33, 16.91], [6.18, 11.69, 17.84], [6.57, 9.81, 31.81], [1.29, 10.54, 31.24], [6.13, 11.98, 30.4], [1.98, 8.25, 30.21], [7.36, 9.42, 29.27], [5.05, 10.58, 28.46], [2.49, 9.94, 28.08], [7.07, 11.5, 27.09], [0.44, 9.03, 26.8], [4.28, 10.96, 25.95], [6.58, 9.79, 25.1], [1.48, 10.44, 24.78], [6.08, 12.0, 23.8], [1.98, 8.22, 23.41], [7.41, 9.39, 22.58], [5.11, 10.56, 21.81], [2.45, 9.98, 21.49], [7.13, 11.46, 20.56], [0.5, 9.09, 19.91], [4.16, 10.98, 19.48], [0.42, 12.91, 31.81], [2.82, 13.64, 31.24], [7.67, 15.08, 30.4], [3.52, 11.35, 30.21], [1.2, 12.52, 29.27], [6.59, 13.68, 28.46], [4.03, 13.04, 28.08], [0.91, 14.6, 27.09], [1.98, 12.13, 26.8], [5.82, 14.07, 25.95], [0.43, 12.89, 25.1], [3.02, 13.54, 24.78], [7.6, 15.08, 23.82], [3.5, 11.36, 23.46], [1.19, 12.54, 22.62], [6.57, 13.68, 21.69], [4.01, 13.04, 21.5], [0.95, 14.61, 20.57], [1.95, 12.24, 20.12], [5.88, 14.26, 19.16], [1.95, 0.5, 31.81], [4.36, 1.23, 31.24], [1.51, 2.67, 30.4], [5.06, 14.45, 30.21], [2.74, 0.11, 29.27], [0.43, 1.27, 28.46], [5.57, 0.63, 28.08], [2.45, 2.19, 27.09], [3.52, 15.24, 26.8], [7.36, 1.65, 25.95], [1.97, 0.48, 25.1], [4.56, 1.13, 24.78], [1.46, 2.7, 23.81], [5.05, 14.45, 23.46], [2.76, 0.05, 22.6], [0.45, 1.21, 21.88], [5.51, 0.62, 21.51], [2.56, 2.07, 20.71], [3.57, 15.17, 19.92], [7.38, 1.52, 19.46], [3.49, 3.6, 31.81], [5.9, 4.33, 31.24], [3.05, 5.77, 30.4], [6.6, 2.04, 30.21], [4.28, 3.21, 29.27], [1.97, 4.37, 28.46], [7.1, 3.73, 28.08], [3.99, 5.29, 27.09], [5.06, 2.82, 26.8], [1.2, 4.76, 25.95], [3.51, 3.58, 25.1], [6.09, 4.23, 24.78], [3.02, 5.78, 23.75], [6.56, 2.04, 23.48], [4.3, 3.23, 22.6], [1.98, 4.36, 21.67], [7.07, 3.66, 21.48], [4.07, 5.23, 20.42], [5.02, 2.81, 19.99], [1.01, 3.93, 19.09], [5.03, 6.71, 31.81], [7.44, 7.43, 31.24], [4.59, 8.87, 30.4], [0.44, 5.14, 30.21], [5.82, 6.31, 29.27], [3.51, 7.47, 28.46], [0.95, 6.83, 28.08], [5.53, 8.39, 27.09], [6.6, 5.93, 26.8], [2.74, 7.86, 25.95], [5.05, 6.69, 25.1], [7.63, 7.33, 24.78], [4.54, 8.88, 23.78], [0.43, 5.17, 23.4], [5.83, 6.3, 22.51], [3.54, 7.49, 21.63], [0.97, 6.83, 21.38], [5.69, 8.37, 20.52], [6.71, 5.73, 19.97], [3.14, 8.53, 19.04]], "largest_force_eV_per_A": 0.032}, "run_times": ["structure search with the learned potential PET-MAD and D3 (172 atoms): 357 s on 16 vCPUs (AMD EPYC).", "r²SCAN+rVV10 relaxation of a slab in our DFT code, 7 runs (72 to 172 atoms): 115 to 1,505 s each on 16 vCPUs (Intel Xeon).", "r²SCAN+rVV10 single point of a slab in our DFT code, 7 runs (72 to 172 atoms): 49 to 650 s each on 16 vCPUs (Intel Xeon)."]}